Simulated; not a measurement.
{"formula": "Sr4GeBi", "space_group": "C2/c", "property": "orbital make-up of the electronic states", "method": {"name": "r²SCAN, with Löwdin's projections of the states", "program": "our DFT code", "known_error": "In our tests on 61 crystals, our DFT code and VASP agreed within 0.05 eV on a centre and 1 point on a share nine times in ten, but another choice of orbitals often changes a share by 10 to 60% of itself, and typically moves a centre by 0.1 eV, or by 0.3 for an early metal's d and 0.7 for a metal's p."}, "notes": ["Our DFT code projects the states on free atoms' orbitals, made orthogonal by Löwdin's method, and our own script averages over energy, so counts and shares are approximate.", "A shell's centre is the mean energy of the middle 80% of its filled states, over all its element's atoms, and its marks are the means around their 10% and 90% points. Its count includes its share of the bonds, so a formally empty shell has one too.", "Energies are from the Fermi level, and states are counted down to −17 eV. A shell may have gaps between its marks, so its centre is a mean and needn't be a level. Weight in a distant band can pull a mark far out, and the centre too.", "Densities of states are of both spins, and are converged to about 5%, except beside narrow peaks and in dips. Those at the Fermi level are averaged over about 0.1 eV, so beside a steep edge they take in its tail.", "The rest of the states lies in shells that aren't named, such as most elements' outer s, or in no orbital, as between the atoms. Most metals' empty p shells aren't projected on, so their neighbours' counts and shares take in part of that weight.", "The empty d shell of Sr is projected on for the shares, and not for the counts.", "The d shell of Sr is wide enough to take in part of the neighbours' states, so its weight at the Fermi level can be too high.", "These states are calculated without spin–orbit coupling, which would split Bi 6p."], "caution": "The crystal's structure or ground state is in some doubt; see the notes after the results.", "values": {"filled_shells": {"Ge 4s": {"electrons_per_atom": 1.8, "centre_eV": -7.86, "lower_mark_eV": -8.4, "upper_mark_eV": -6.0}, "Ge 4p": {"electrons_per_atom": 4.1, "centre_eV": -1.57, "lower_mark_eV": -2.8, "upper_mark_eV": -0.8}, "Bi 6s": {"electrons_per_atom": 1.9, "centre_eV": -10.89, "lower_mark_eV": -11.0, "upper_mark_eV": -10.1}, "Bi 6p": {"electrons_per_atom": 4.9, "centre_eV": -2.37, "lower_mark_eV": -3.1, "upper_mark_eV": -1.4}}, "states_at_the_fermi_level_per_eV_per_atom": 0.23, "mean_states_per_eV_per_atom_in_ranges_from_the_fermi_level": {"−1.5 to 0 eV": 0.51, "−0.3 to 0 eV": 0.24, "0 to 0.3 eV": 0.32, "0 to 1.5 eV": 0.84}, "shares_at_the_fermi_level_percent": {"Sr 4d": 59, "Ge 4p": 14, "Bi 6p": 6, "Ge 4s": 1, "Bi 6s": 1, "the rest": 21}, "states_at_the_fermi_level_per_eV_per_atom_of_its_element": {"Sr 4d": 0.21, "Ge 4s": 0.007, "Ge 4p": 0.19, "Bi 6s": 0.007, "Bi 6p": 0.078}}, "structure": {"cell": {"a": 10.284, "b": 14.734, "c": 7.339, "beta": 122.61}, "sites": [["Sr", "8f", 0.1163, 0.1745, 0.0952], ["Sr", "8f", 0.2092, 0.4385, 0.2835], ["Ge", "4e", 0, 0.9984, 0.25], ["Bi", "4e", 0, 0.636, 0.25]], "relaxed_in": "r²SCAN", "starting_structure": "a calculated one from the Alexandria database"}, "ground_state": {"method": "r²SCAN", "program": "our DFT code", "energy_above_hull_meV_per_atom": 86, "magnetic_order": "ferromagnetic", "kind_of_order_is_decided_in_this_method": false}, "notes_on_the_results": {"notes": ["Within 1.5 eV of the Fermi level the density of states, per eV and atom and averaged over about 0.1 eV, is highest (1.35) at −1.25 eV. It stays above half of that from −1.78 to −1.12 eV, which reaches beyond those 1.5 eV. Within 1.5 eV of the Fermi level it is lowest (0.14) at −0.95 eV.", "The remaining notes are on the crystal's structure and ground state.", "The magnetic order is undecided, since no order with opposed spins was tried. DFT often gives a metal weak moments that the real one lacks, so this one's may not be real."]}, "run_times": {"this_property": ["Our DFT code, r²SCAN single point with density of states, 4 runs (12 atoms, 10×10×10 k-mesh for the density of states, spin-polarised): from 4.0 min (6×6×6 k-mesh) to 8.9 min (9×9×9 k-mesh) on 16 vCPUs (AMD EPYC), summing to 26 min.", "Of these, the runs added for the analysis of the shells (methods run: r²SCAN) used 3.5 vCPU-hours.", "Of these, the runs added for the analysis of the Fermi level (methods run: r²SCAN) used 3.4 vCPU-hours.", "A calculation may also rest on runs that weren't added for it."]}}